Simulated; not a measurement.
{"formula": "Li2CdSiS4", "space_group": "Pmn2_1", "property": "point defect", "of": {"defect": "Li on Cd's site"}, "method": {"name": "HSE06 supercell at one k-point, with the atoms held where r²SCAN left them after a search in PBEsol, and corrected for its size", "program": "VASP 6.6.1, with our DFT code for the band gap and the permittivities, and pydefect 0.10.1 for the correction", "known_error": "This sort of defect wasn't checked systematically, but donors' levels deeper than 0.1 eV were 0.3 eV from measured ones on average, and anion vacancies' 0.5 eV; it binds localised holes less deeply than our study in r²SCAN, by up to 2 eV in the widest gaps."}, "notes": ["Charges from +3 to −1 were calculated, in a supercell of 64 atoms whose images lie 12.0 Å apart. There, at one mean-value k-point, away from Γ, VASP relaxed 15 defect structures with PBEsol, and then, with r²SCAN, the best at each charge that the defect held. A relaxation stops, often at its first step in the second functional, once it is predicted to gain under 4 meV more in the first or 8 meV in the second, and that gain is counted. One that runs out of steps may have up to 50 meV left. The size correction (after Kumagai and Oba) uses a static permittivity of 6.3 to 8.1 by axis.", "This Li has no valence electron left to give once the defect's charge is −1, so at +1 the further holes are on the host's atoms. Only the nearest neighbours are listed, so longer bonds may be left out.", "The remaining notes are on the crystal's structure and ground state.", "The gap in r²SCAN is typically 20 to 30% too narrow, by our tests."], "caution": "Some of these results are doubtful; see the notes after them.", "structure": {"cell": {"a": 7.662, "b": 6.801, "c": 6.342}, "sites": [["Li", "4b", 0.2457, 0.1702, 0], ["Cd", "2a", 0, 0.3554, 0.4998], ["Si", "2a", 0, 0.6756, 1.0006], ["S", "2a", 0, 0.3761, 0.903], ["S", "2a", 0, 0.6947, 0.3361], ["S", "4b", 0.223, 0.8282, 0.8825]], "relaxed_in": "r²SCAN", "starting_structure": "a calculated one from the Open Quantum Materials Database"}, "values": {"host_band_gap_eV": 3.87, "stable_charges": null, "transition_levels": [{"charges": "+1/-1", "above_valence_band_eV": null, "below_conduction_band_eV": null}]}, "ground_state": {"method": "r²SCAN", "program": "our DFT code", "energy_above_hull_meV_per_atom": 0, "magnetic_order": "none"}, "notes_on_the_results": {"notes": ["VASP then ran HSE06 on three of the defect's structures and on the perfect cell, with the atoms held. Those are the states that were stable in r²SCAN or might become so, and the hybrid hasn't tested any other charge. The valence-band top is the perfect cell's highest level, moved by r²SCAN's step from its k-point to the true top, and the gap of 3.9 eV is HSE06's by our DFT code.", "As the Fermi level rises through the gap, the defect's charge seems to go from +1 to −1. (+1/−1) isn't settled: at a charge of 0, the study in r²SCAN, with self-interaction taken out, traps its hole, and the hybrid binds it less than that study does, and by under 0.6 eV if at all, on a structure from that study. Whatever that state's energy, the charges +1 and −1 cross 0.60 eV above the valence-band top and 3.27 eV below the conduction-band bottom, so the acceptor level is at least that deep. The charge of +1 may not be stable at all, since the state at a charge of 0 may lie lower.", "Counting from the valence-band top, the study from r²SCAN's energies, in the same gap, has (+1/0) unsettled at 0.08 eV; (0/−1) at 0.90 eV. That study's energy at a charge of 0 isn't plain r²SCAN's, whose self-interaction tends to spread a carrier. The trapped hole's energy is taken from its orbital, as calculated in the same structure without that carrier.", "At a charge of −1, it has 4 S at 2.45 to 2.54 Å, where Cd had 4 S at 2.53 to 2.57 Å. At a charge of +1, it has 4 S at 2.44 to 2.81 Å, where Cd had 4 S at 2.53 to 2.57 Å, and lies 0.6 Å off the site, and one S atom has moved 0.9 Å towards the defect's site, and two S have formed a bond of 2.14 Å.", "With self-interaction taken out, the study in r²SCAN traps a hole 0.90 eV from the valence-band top, at a charge of 0. Methods can differ by half an eV or more on such a carrier, even on one structure.", "These further numbers aren't settled. A state at a charge of 0 isn't counted, since a carrier is bound less than in r²SCAN with its self-interaction taken out. If it is counted, then by HSE06's own states, at +1, 0 and −1, the metastable (0/−1) lies 0.44 eV above the valence-band top.", "HSE06 often makes so wide a gap too narrow, by a few tenths of an eV or, in the widest, by over 2 eV, so levels may lie further from one edge or both than is given, and one just inside the true gap may be missed."]}, "run_times": {"this_property": ["Our DFT code, r²SCAN single point (16 atoms, 36 k-points): 9 s on 4 vCPUs (AMD EPYC 9R45).", "Our DFT code, HSE06 single point with band energies (16 atoms, 3×3×3 k-mesh, bands at 2 k-points): 56 s on 16 vCPUs (AMD EPYC).", "Our DFT code, r²SCAN single point with band energies (16 atoms, 64 k-points, bands at 4 k-points): 23 s on 4 vCPUs (AMD EPYC).", "Our DFT code, r²SCAN DFPT Γ-point phonons, permittivity and Born charges with their ground state (16 atoms, 36 k-points, further k-points of its own for the field's response): 6 s on one H100 GPU.", "pydefect, finite-size charge corrections, 28 runs: 1 to 3 s each on 4 vCPUs, summing to 62 s.", "Its runs, timed or not, include those on the perfect crystal, and the semilocal search for the defect's structures."]}}